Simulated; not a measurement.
{"formula": "C10H6Cl4O2P2", "space_group": "P2_1", "property": "band gap", "method": {"name": "HSE06, without phonons or spin–orbit coupling, but for the values that name the coupling", "program": "dft", "known_error": ""}, "notes": ["Coordinates of k are in the reciprocal axes of the conventional cell."], "values": {"band_gap_eV": 3.62, "gap_type": "indirect, but nearly direct", "valence_top_at": "zone-boundary point k = (0.5, 0, −0.5)", "conduction_bottom_at": "Γ", "least_direct_gap_eV": 3.64, "least_direct_gap_at": "Γ", "band_gap_with_spin_orbit_eV": 3.62}, "structure": {"cell": {"a": 8.186, "b": 10.523, "c": 8.583, "beta": 117.07}, "sites": [["C", "2a", 0.0309, 0, 0.4867], ["C", "2a", 0.0595, 0.9866, 0.6596], ["C", "2a", 0.1164, 0.0947, 0.4382], ["C", "2a", 0.16, 0.0775, 0.7793], ["C", "2a", 0.2456, 0.1778, 0.567], ["C", "2a", 0.2509, 0.1749, 0.7363], ["C", "2a", 0.348, 0.2686, 0.8624], ["C", "2a", 0.3707, 0.2634, 0.5473], ["C", "2a", 0.4457, 0.361, 0.8289], ["C", "2a", 0.4633, 0.3538, 0.6745], ["H", "2a", -0.0077, 0.9112, 0.6949], ["H", "2a", 0.0678, 0.4383, 0.6132], ["H", "2a", 0.1712, 0.0779, 0.9101], ["H", "2a", 0.3437, 0.2638, 0.9867], ["H", "2a", 0.4427, 0.9189, 0.3411], ["H", "2a", 0.519, 0.434, 0.924], ["P", "2a", 0.0146, 0.1304, 0.2092], ["P", "2a", 0.4648, 0.2386, 0.3974], ["O", "2a", 0.0737, 0.2467, 0.1551], ["O", "2a", 0.4063, 0.1287, 0.2795], ["Cl", "2a", 0.0183, 0.9681, 0.0862], ["Cl", "2a", 0.2577, 0.6443, 0.86], ["Cl", "2a", 0.2611, 0.7253, 0.4404], ["Cl", "2a", 0.4514, 0.4088, 0.281]], "relaxed_in": "r²SCAN+rVV10", "starting_structure": "a measured one from the Crystallography Open Database"}, "ground_state": {"method": "r²SCAN+rVV10", "program": "dft", "energy_above_hull_meV_per_atom": 146, "band_gap_eV": 2.94, "magnetic_order": "none"}, "notes_on_the_results": {"notes": ["Spin–orbit coupling doesn't change the gap in r²SCAN on this structure, and so is taken not to change HSE06's.", "The remaining notes are on the crystal's structure and ground state.", "Its volume ends 5% smaller than in the measured structure from which it began. The calculation leaves out thermal and zero-point expansion."]}, "run_times": {"this_property": ["HSE06 single point with band energies (48 atoms, 20 k-points, bands at 6 k-points): 42 s on 32 vCPUs (Intel Xeon).", "r²SCAN single point, 2 runs (48 atoms): 10 s (16 k-points) and 26 s (60 k-points) on 16 vCPUs.", "r²SCAN single point with band energies, 2 runs (48 atoms, 16 k-points): 20 s (bands at 21 k-points) and 35 s (bands at 69 k-points) on 16 vCPUs.", "r²SCAN+SOC single point with band energies (48 atoms, 16 k-points, with a search for the band edges over many further k-points): 2.2 min on 16 vCPUs (AMD EPYC).", "Together these used 82 vCPU-minutes.", "Of these, the runs added for a study of the band edges with spin–orbit coupling (methods run: r²SCAN, r²SCAN+SOC) used 60 vCPU-minutes.", "A calculation may also rest on runs that weren't added for it."]}}